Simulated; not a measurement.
{"formula": "LaRuIrP2", "space_group": "I-4m2", "property": "electric field gradients and quadrupole couplings", "method": {"name": "r²SCAN", "program": "dft", "known_error": "These runs use's own PAW data, which differ from the ground state's."}, "notes": ["The gradients are for atoms at rest. Vzz is the tensor's principal value of largest size. A coupling is the size of eQVzz/h, for the isotope's tabulated quadrupole moment Q (Stone, IAEA, INDC(NDS)-0833, 2021).", "Spin–orbit coupling is left out, which can move the gradients at and beside Ir. In our tests it moved some heavy elements' by next to nothing, and Bi's in Bi₂Se₃ by over half."], "caution": "Some of these results are doubtful; see the notes after them.", "values": {"sites": {"La": {"Vzz_1e21_V_per_m2": -3.01, "asymmetry": 0.0, "isotope": "139La", "quadrupole_coupling_size_MHz": 15.0, "highest_NQR_line_MHz": 3.21}, "Ru": {"Vzz_1e21_V_per_m2": 0.89, "asymmetry": 0.0, "isotope": "101Ru", "quadrupole_coupling_size_MHz": 9.95, "highest_NQR_line_MHz": 2.99}, "Ir": {"Vzz_1e21_V_per_m2": 9.43, "asymmetry": 0.0, "Vzz_axis": "along c", "isotope": "191Ir", "quadrupole_coupling_size_MHz": 186, "highest_NQR_line_MHz": 93.1}, "P": {"Vzz_1e21_V_per_m2": 1.87, "asymmetry": 0.59}}}, "structure": {"cell": {"a": 3.97, "c": 11.445}, "sites": [["La", "2a", 0, 0, 0], ["Ru", "2c", 0, 0.5, 0.25], ["Ir", "2d", 0, 0.5, 0.75], ["P", "4e", 0, 0, 0.3573]], "relaxed_in": "r²SCAN", "starting_structure": "a calculated one from the Alexandria database"}, "ground_state": {"method": "r²SCAN", "program": "dft", "energy_above_hull_meV_per_atom": 27, "magnetic_order": "none"}, "notes_on_the_results": {"notes": ["By Löwdin's projections in the DFT code, Ir's d orbitals hold 8.05 electrons, and dxy + dx²−y² − (dxz + dyz)/2 − dz² is −0.14, with z along the axis of Vzz. These counts move charge from anions to cations, so they compare only between sites with like neighbours, and to about 0.03 electron. A positive imbalance makes Vzz more positive, but uneven p orbitals, which aren't counted, often outweigh it.", "The gradient at Ir is less sure than the known error says.", "At La, Ru and P, a coarser mesh of k-points may change the gradient by up to a quarter, or by 0.04 × 10²¹ V/m² where it is small."]}, "run_times": {"this_property": ["r²SCAN single point with electric field gradients (5 atoms, 4,608 k-points): 72 s on 4 vCPUs (Intel Xeon).", "r²SCAN single point with electric field gradients on a coarser k-mesh as a check (5 atoms, 2,048 k-points): 26 s on 4 vCPUs (Intel Xeon).", "r²SCAN single point (5 atoms, 972 k-points): 26 s on 4 vCPUs (Intel Xeon).", "Together these used 8.3 vCPU-minutes."]}}